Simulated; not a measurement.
{"fragment": "SiH3SiHSiH3", "formula": "Si3H7", "covered_by": "(Cp)*, 3 in the cell, or 1.9 a nm²", "abbreviations": {"Cp": "cyclopentadienyl, C5H5"}, "face": "NiSi(111)", "about": "Part of a network of reactions for the thermal atomic layer deposition of NiSi on itself. The slab was cut from the crystal at rev-vdW-DF2's lattice (a = 5.156, b = 3.364, c = 5.600 Å), and is 8.2 Å thick, with its lowest 57% of atoms held and Ni and Si outermost. In rev-vdW-DF2 it had the lowest surface energy, by only 1 to 3%, of 39 endings of 9 low-index faces that aren't polar, each in its smallest cell, at chemical potentials midway between those of the film's equilibria with its two neighbouring solids. In rev-vdW-DF2's tests of this slab with Cl, CO and an adatom, a finer k-mesh than the energies' moved an energy of adsorption by up to 0.01 eV (0.8%), a wider cell (where the site was the same) by 0.009 eV (0.7%), and more held layers by 0.03 eV (2.3%), where the percentages are of those energies' mean size.", "method": "Plane-wave PAW DFT in our DFT code. rev-vdW-DF2 made the structures and vibrations, from starts that learned potentials proposed, and r²SCAN+rVV10, optB88-vdW and RPBE are single points on those structures. optB88-vdW is close kin to rev-vdW-DF2, so their agreement shows little. RPBE has no dispersion, so it binds large fragments too weakly, to the slab and to each other. A star marks what is adsorbed. Energies are electronic, with no zero-point energy unless they say so. PET-MAD ran with D3 dispersion. The slab is Ni56Si64, with its lowest 68 atoms held, in a cell of 1.54 nm² by 27.5 Å, with a dipole correction. Its k-mesh is 2×2 shifted for structures and 3×3 shifted for energies, which are extrapolated from a Gaussian smearing of 0.2 eV. Each energy had a search for lower electronic states. rev-vdW-DF2's also tested for a magnet, and the other methods have spin only where it found one. In a bond or a structure the slab's atoms are marked (s) and the layer's (l), and z is from the slab's highest atom under the layer alone. Atoms count as bonded within 1.22 times the sum of their covalent radii plus 0.1 Å, and hollows of different stacking aren't told apart. Wavenumbers are with the slab held still, so by the reduced mass the stretch of a bond to one of its atoms is too low, by up to about half where that atom is much the lighter. The layer is held still too, so the stretch of a heavy atom's bond to one of its light atoms can be several times too low. The layer's copies are spectators, and whatever the equation names is added to them. Every structure has that same count, which stay whole on the slab but are arranged anew, and its energy is taken against the layer alone, as its own search arranged it, which needn't be the lowest way. What is added can squeeze the spectators into the rest of a small cell, which can cost more than on a wide face at this coverage. Only a metal atom that is added, bare or in a complex, may bond to spectators, and not if one of its ligands is their like. Any other bond to one counts as another species, and so as another step. Whether such a layer would form, or last at a process's temperature, isn't tested here.", "the_layer_alone_in_rev-vdW-DF2": {"copies_by_their_bonds": {"C to 1 Si (×3)": 3}}, "known_errors": ["Against 9 binding energies of H, O and small molecules on Ru, Rh and Ir, derived from measurements, the mean absolute error was 0.33 eV (29% of the mean size) in rev-vdW-DF2, 0.49 (43%) in r²SCAN+rVV10, 0.33 (29%) in optB88-vdW and 0.29 (25%) in RPBE. In rev-vdW-DF2, all of them were too strong. RPBE's error is mostly that of NH₃ and two alkanes, which it binds too weakly or not at all. In rev-vdW-DF2, 7 differences between them of over 0.2 eV (0.61 on average) were 25% off, and 100% had the right sign. So rev-vdW-DF2 missed our pass mark (0.2 eV and 25%, with differences under 50% off and 85% right in sign). Trends between faces are barely tested. No measured case had a halogen, a precursor or a large ligand, or was on Mo or a compound.", "That check is of clean faces. Among spectators only two values were checked, water's binding among O on Ru and CO's barrier to burning among O on Rh (with 0.44 of a layer, against the measured 0.5), and the mean absolute error was 0.18 eV (20% of the mean size) in rev-vdW-DF2, 0.33 (37%) in r²SCAN+rVV10, 0.18 (21%) in optB88-vdW and 0.27 (30%) in RPBE. These are too few for a pass.", "A lower arrangement may exist. A fragment that is no step's reactant has seldom had such a start.", "Of 161 random states and tops on covered faces, a search twice as long from another seed found one lower by over 0.1 eV for 29 (18%), by 1.12 eV at most, and only a higher one for 25. It found one for 1 of the 2 that had none.", "In 14 random cases with no spin in the narrower cells, VASP's r²SCAN+rVV10 gave the saddles' heights over their two ends within 0.008 eV of this program's on average (1.0% of their mean size), and 0.04 eV at worst."], "search": "The learned potential PET-MAD relaxed 120 starts, and then 64 changes to the lowest. Some were set aside, as it bonded to a spectator (9 starts); it broke up (6 starts). Another learned potential relaxed the lowest again. DFT relaxed 4 of the proposed structures.", "reaction": "3 SiH4(g) → SiH3SiHSiH3* + 2.5 H2(g)", "its_energy_eV": {"covered": {"rev-vdW-DF2": -1.24, "r²SCAN+rVV10": -1.26, "optB88-vdW": -1.35, "RPBE": -0.23, "range": "1.12 eV, 110% of their mean size (0.11 eV without RPBE)", "signs": "agree"}, "clean": {"rev-vdW-DF2": -1.17, "r²SCAN+rVV10": -1.23, "optB88-vdW": -1.2, "RPBE": -0.31}}, "rise_from_the_clean_face_eV": {"rev-vdW-DF2": -0.07, "r²SCAN+rVV10": -0.03, "optB88-vdW": -0.15, "RPBE": 0.08, "range": "0.23 eV, of values near zero (0.12 eV without RPBE)", "signs": "differ, but only by RPBE's"}, "in_rev-vdW-DF2": {"bonded": "Si to 1 Si", "bonded_on_the_clean_face": "Si to 1 Si", "bonds_to_the_slab_Å": {"Si5–Si(s)": [2.37]}, "own_bonds_Å": {"Si1–H2": 1.5, "Si1–H3": 1.5, "Si1–H4": 1.5, "Si1–Si5": 2.36, "Si5–H6": 1.51, "Si5–Si7": 2.35, "Si7–H8": 1.5, "Si7–H9": 1.5, "Si7–H10": 1.5}, "bader_charge_e": -0.15, "bader_charges_e": {"Si1": 1.9, "Si5": 0.65, "Si7": 1.85}, "work_function_eV": {"the_layer_alone": 3.72, "with_it": 4.09}, "wavenumbers_cm-1": "50 60 63 91 107 123 138 150 235 398 414 419 478 485 533 634 676 827 851 897 908 912 916 2057 2107 2125 2131 2133 2138 2142", "to_the_nearest_spectators_Å": ["H6–H(l) 2.28", "H4–H(l) 2.39", "Si7–H(l) 3.18"], "structure_Å": "Si1 0.00 0.00 3.26; H2 -0.67 -1.31 3.01; H3 0.16 0.16 4.75; H4 -0.91 1.09 2.80; Si5 2.17 0.09 2.34; H6 2.72 1.41 2.82; Si7 3.37 -1.56 3.50; H8 3.01 -1.61 4.95; H9 3.08 -2.91 2.92; H10 4.85 -1.35 3.41; Si(s) 2.60 -0.24 0.04; H(l) 4.25 2.89 2.01; H(l) -1.30 3.39 2.26; H(l) 5.54 -3.42 2.10"}, "notes": ["Some of the clean face's values are from a cell of another width."], "run_times": ["a search for a fragment's layers with the learned potential PET-MAD (200 atoms): 3,803 s on 16 vCPUs (AMD EPYC).", "anneals by molecular dynamics, and relaxations with a learned potential, and not DFT (150 atoms): 98 s on one shared H100.", "relaxations with a learned potential, and not DFT, 2 runs (150 to 160 atoms): 2 to 3 s each on one shared H100.", "rev-vdW-DF2 relaxation of a slab in our DFT code, 8 runs (150 to 160 atoms): 101 to 1,145 s each on 16 vCPUs (AMD EPYC, Intel Xeon).", "rev-vdW-DF2 single point on a slab in our DFT code, with a search for lower electronic states, 4 runs (150 to 160 atoms): 179 to 2,337 s each on 16 vCPUs (AMD EPYC, Intel Xeon).", "a search for a fragment's poses with the learned potential PET-MAD (130 atoms): 757 s on 16 vCPUs (AMD EPYC).", "a search for a fragment's poses among spectators with the learned potential PET-MAD (160 atoms): 1,330 s on 16 vCPUs (Intel Xeon).", "r²SCAN+rVV10 single point on a slab in our DFT code, with a search for lower electronic states, 2 runs (150 to 160 atoms): 307 to 727 s each on 16 vCPUs (AMD EPYC, Intel Xeon).", "optB88-vdW single point on a slab in our DFT code, with a search for lower electronic states, 2 runs (150 to 160 atoms): 88 to 272 s each on 16 vCPUs (AMD EPYC, Intel Xeon).", "RPBE single point on a slab in our DFT code, with a search for lower electronic states, 2 runs (150 to 160 atoms): 64 to 119 s each on 16 vCPUs (AMD EPYC, Intel Xeon).", "rev-vdW-DF2 force constants of an adsorbate by finite differences in our DFT code, 2 runs (160 atoms): 1,030 to 1,554 s each on 16 vCPUs (AMD EPYC, Intel Xeon)."]}